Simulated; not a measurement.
{"formula": "FePa(PO4)2", "space_group": "P-1", "property": "magnetic ordering temperature, exchange couplings and magnons", "method": {"name": "r²SCAN+U (U = 2.5 eV on Fe) fit to collinear orders' energies, with a classical Monte Carlo", "program": "The DFT code and UppASD 6.0.2", "known_error": "On oxides and fluorides with a U it was mostly too low, and came within a quarter of the measured ordering temperature for 7 of 9 in our first test but only 1 of 11 in a second, where it gave 0.1 to 2 times the measured one, and it was far too high for a ferromagnetic iodide."}, "notes": ["These values belong to the calculated collinear order, which may well not be the real one, and another order would have others.", "The couplings are from the energies of collinear orders, with the relaxed crystal held. 23 runs were made, in cells of up to 48 atoms. The k-meshes have 36 to 72 points.", "The Curie–Weiss temperature is much rougher than an ordering temperature, and can have the wrong sign where couplings compete.", "With a U the couplings and magnons may still be too strong. Classical spins order too low, which can hide that in the temperature.", "The remaining notes are on the crystal's structure and ground state.", "Few compounds of Pa have been made, so a missing competing phase is likelier than usual.", "A partly filled 5f shell has several states in r²SCAN, and a calculation can end in one that is up to 0.1 eV per atom above the lowest, with another gap and another ranking of the magnetic orders. An order of the 5f electrons can distort a crystal far more here than it really does: in our tests it strained a cubic one by 3.5%.", "r²SCAN puts the filled 5f levels of protactinium too high and the empty ones too low, so the real gap may be much wider than r²SCAN's, as it was by 1.5 to 2 eV in our tests of three dioxides.", "r²SCAN+U can choose the wrong magnetic order, or give one to a crystal that really has none."], "caution": "The crystal's structure or ground state is in some doubt; see the notes after the results.", "structure": {"cell": {"a": 5.122, "b": 5.126, "c": 6.69, "alpha": 89.03, "beta": 89.16, "gamma": 60.39}, "sites": [["Fe", "1a", 0, 0, 0], ["Pa", "1b", 0, 0, 0.5], ["P", "2i", 0.3343, 0.3354, 0.2893], ["O", "2i", 0.1581, 0.1847, 0.2186], ["O", "2i", 0.1854, 0.6642, 0.2192], ["O", "2i", 0.3322, 0.3304, 0.518], ["O", "2i", 0.3378, 0.8366, 0.7818]], "relaxed_in": "r²SCAN+U (U = 2.5 eV on Fe)", "starting_structure": "a calculated one from the Alexandria database"}, "values": {"neel_temperature_K": null}, "ground_state": {"method": "r²SCAN+U", "program": "dft", "energy_above_hull_meV_per_atom": 72, "magnetic_order": "antiferromagnetic", "kind_of_order_is_decided_in_this_method": false}, "notes_on_the_results": {"notes": ["Because of the f moments of Pa, none of the figures below is given as a value.", "They are fitted to E = −Σ J e·e over pairs of unit vectors, so a positive J favours parallel spins. There are 14 couplings, out to 6.7 Å, which take in those of longer bonds. Of the couplings, 1 is too small to tell from none, and taken as none. The fit has no separate term for one bond within that reach, at 6.16 Å, so its coupling is either missing or taken in by others. The fit misses the energies by 0.00 meV per spin, where those energies span 1.9 meV per spin. The spins are Fe 4.0 and Pa 1.0 μB, by the orders' net moments. Spin–orbit coupling is left out, and the functional describes the f moments of Pa badly, so what follows may be far from the truth.", "The chief couplings in meV, each with the first atom's number of such neighbours and how their spins lie: Fe–Pa −0.69 (2 at 3.35 Å, opposed), −0.06 (2 at 6.07 Å, opposed), 0.00 (2 at 6.07 Å, parallel), −0.04 (2 at 6.14 Å, parallel), +0.01 (2 at 6.14 Å, parallel), −0.05 (2 at 6.17 Å, parallel); Fe–Fe −0.11 (2 at 5.12 Å, opposed), −0.09 (2 at 5.12 Å, parallel), −0.34 (2 at 5.15 Å, opposed), +0.01 (2 at 6.69 Å, parallel); Pa–Pa +0.04 (4 at 5.12 Å, half opposed), +0.04 (2 at 5.15 Å, opposed).", "All of one atom's couplings add up to: Fe +2.12, Pa +1.31 meV. In such a sum each counts as positive where it favours this order. In the model, parallel spins lie 1.9 meV per spin above this order, with the structure held.", "In the model this order is stable against every small turn, so no spiral, canting or other order lies lower.", "In a classical Monte Carlo (UppASD) it orders at 3.1 K, against 6.9 K in mean field. The Curie–Weiss temperature is −6.7 K for these classical spins.", "Magnons, by UppASD's linear spin-wave theory without anisotropy: their band is 2.8 meV wide, and long waves travel at 0.40 km/s in the fastest direction and 0.06 in the slowest.", "With the same couplings, quantum spins that all had one S would have mean-field and Curie–Weiss temperatures (S + 1)/S times as large as these classical ones. But the model's moments differ in size, and if the real spins do too, no such factor holds.", "The remaining notes are on the crystal's structure and ground state.", "The crystal's relaxation began in space group P-3m1 with 12 atoms in the primitive cell, and didn't keep that symmetry.", "The lowest calculated mixture of competing phases rests on the fitted energy of Fe, with which that metal's compounds are usually off by 0.1 eV for each of its atoms, and seldom by over 0.3. Alloys and other metal-rich compounds of Fe are left out in r²SCAN+U, and one of them might lower the mixture.", "The ground state's moments on protactinium are the spins alone, without the orbital moments that spin–orbit coupling brings. The real moments on protactinium, and their order, may be quite different, or they may vanish.", "The magnetic order is undecided, since the lowest states are too close to rank with confidence."]}, "run_times": {"this_property": ["r²SCAN+U single point, 23 runs (spin-polarised): from 31 s (24 atoms, 72 k-points) to 6.2 min (48 atoms, 36 k-points) on 16 vCPUs (Intel Xeon), summing to 58 min.", "UppASD, classical Heisenberg Monte Carlo temperature scan with the model's ground state and spin waves (4 spins and 38 couplings per cell, supercells of some thousands of spins): 17 s on 16 vCPUs (Intel Xeon).", "Together these used 16 vCPU-hours."]}}